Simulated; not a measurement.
{"formula": "Sr8N4F3", "space_group": "C2/m", "property": "a calculation that gave no result", "of": {"calculation": "the spins' linear response", "settings": {"transition": "Curie", "functional": "r2SCAN"}}, "method": {"name": "the spins' linear response, for the crystal as relaxed in r²SCAN", "program": "dft"}, "notes": ["The remaining notes are on the crystal's structure and ground state.", "r²SCAN can choose the wrong magnetic order, or give one to a crystal that really has none."], "caution": "The crystal's structure or ground state is in some doubt; see the notes after the results.", "structure": {"cell": {"a": 10.597, "b": 10.842, "c": 7.515, "beta": 134.79}, "sites": [["Sr", "4g", 0, 0.236, 0], ["Sr", "4h", 0, 0.2381, 0.5], ["Sr", "4i", 0.2221, 0, 0.4681], ["Sr", "4i", 0.2397, 0, 0.9905], ["N", "2a", 0, 0, 0], ["N", "2c", 0, 0, 0.5], ["N", "4e", 0.25, 0.25, 0], ["F", "2d", 0, 0.5, 0.5], ["F", "4f", 0.25, 0.25, 0.5]], "relaxed_in": "r²SCAN", "starting_structure": "a calculated one from the Alexandria database"}, "ground_state": {"method": "r²SCAN", "program": "dft", "energy_above_hull_meV_per_atom": 83, "magnetic_order": "ferromagnetic", "kind_of_order_is_decided_in_this_method": false}, "notes_on_the_results": {"notes": ["The calculation in r²SCAN gave no ordering temperature. The response couldn't be completed, as happens where a moment dies on the finer mesh or the state is unstable, so there are no values.", "The remaining notes are on the crystal's structure and ground state.", "The magnetic order is undecided, since a rougher run with opposed spins, which are slight within the atomic spheres, ended near or below parallel spins and wasn't followed up.", "In r²SCAN, a gap as narrow as this crystal's is often half the real one, or less."]}, "run_times": {"this_calculation": ["r²SCAN single point (15 atoms, 48 k-points, spin-polarised, light settings): 26 s on 4 vCPUs (Intel Xeon).", "r²SCAN single point with exchange couplings, stopped by an error (15 atoms, 7×7×7 k-mesh, spin-polarised): 9.9 min on 16 vCPUs (Intel Xeon).", "Together these used 2.7 vCPU-hours."]}}